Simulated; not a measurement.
{"formula": "Lu5Sn3", "space_group": "P6_3/mcm", "property": "relaxed structure and ground state", "method": {"name": "rVV10", "program": "VASP 6.6.1", "in_general": "The crystal is relaxed with density functional theory in VASP, a plane-wave PAW code, using rVV10, a nonlocal van der Waals functional, with spin. DFT starts from a learned potential's guess (PET-MAD or PET-OMat) where that lies near the starting structure, and from the starting structure too where the guess goes far. A few collinear magnetic orders are tried wherever a moment survives, and the relaxation keeps the starting symmetry unless such an order lowers it. All this is at 0 K, for perfectly ordered crystals, without zero-point energy, spin–orbit coupling or a Hubbard U. VASP gives the energies, forces and stresses, and our own optimiser moves the atoms and the cell, with the stress corrected for the finite cutoff."}, "values": {"volume_Å3_per_atom": 26.67, "density_g_per_cm3": 9.58, "formation_energy_eV_per_atom": -0.587, "band_gap_eV": 0.0, "magnetic_order": "none"}, "structure": {"cell": {"a": 8.788, "c": 6.381}, "sites": [["Lu", "4d", "1/3", "2/3", 0], ["Lu", "6g", 0.2351, 0, 0.25], ["Sn", "6g", 0.6044, 0, 0.25]], "relaxed_in": "rVV10", "starting_structure": "a calculated one from the Materials Project", "before_relaxation": {"space_group": "P6_3/mcm", "cell": {"a": 8.708, "c": 6.368}, "sites": [["Lu", "4d", "1/3", "2/3", 0], ["Lu", "6g", 0.2373, 0, 0.25], ["Sn", "6g", 0.6054, 0, 0.25]]}}, "notes_on_the_results": {"notes": ["Relaxed Lu₅Sn₃: space group P6_3/mcm, 16 atoms in the primitive cell, 26.67 Å³ per atom, 9.58 g/cm³", "Neighbours: Lu1 has 6 Sn at 3.13 Å and 8 Lu (2 at 3.19 and 6 at 3.79 Å). Lu2 has 5 Sn (2 at 3.03, 1 at 3.25 and 2 at 3.49 Å) and 10 Lu (2 at 3.58, 4 at 3.79 and 4 at 3.80 Å). Sn has 9 Lu at 3.03 to 3.49 Å. The shortest Sn–Sn distance is 3.68 Å.", "Formation energy: −0.587 eV per atom, from hcp Lu (space group P6_3/mmc) and grey Sn (space group Fd-3m).", "Magnetism: no moments. No lower state came from starting with parallel spins.", "Band gap (rVV10): none, so it is a metal. The density of states at the Fermi level, averaged over about 0.1 eV, is 0.57 per eV per atom."]}, "run_times": {"this_calculation": ["VASP, rVV10 single point, 4 runs (16 atoms): from 1.8 min (80 k-points, light settings) to 7.1 min (175 k-points) on 32 vCPUs (Intel Xeon), summing to 17 min.", "The learned potential PET-OMat, finite-difference Hessian to precondition DFT's relaxation (16 atoms): 7 s on 4 vCPUs (AMD EPYC).", "VASP, rVV10 relaxation (16 atoms, 80 k-points, 4 steps): 9.2 min on 32 vCPUs (AMD EPYC).", "VASP, rVV10 single point with band energies (16 atoms, 150 k-points, bands at 47 k-points): 20 min on 32 vCPUs (Intel Xeon).", "Together these used 25 vCPU-hours."]}}